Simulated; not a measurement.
{"formula": "AgZnPO4", "space_group": "P2_1/c", "property": "point defect", "of": {"defect": "interstitial H"}, "method": {"name": "HSE06 supercell at one k-point, with the atoms held where r²SCAN left them after a search in PBEsol, and corrected for its size", "program": "VASP 6.6.1, with our DFT code for the band gap and the permittivities, and pydefect 0.10.1 for the correction", "known_error": "Hydrogen's levels were 0.09 eV from measured ones on average in eight semiconductors, though in wide gaps it came out deep where a shallow state is also seen."}, "notes": ["Charges from +1 to −1 were calculated, in a supercell of 112 atoms whose images lie 12.5 Å apart. There, at one mean-value k-point, away from Γ, VASP relaxed twelve defect structures with PBEsol, and then, with r²SCAN, the best at each charge that the defect held. A relaxation stops, often at its first step in the second functional, once it is predicted to gain under 4 meV more in the first or 8 meV in the second, and that gain is counted. One that runs out of steps may have up to 50 meV left. The size correction (after Kumagai and Oba) uses a static permittivity of 5.9 to 7.4 by axis.", "Only its likeliest places were calculated, so a lower one may have been missed. Only the nearest neighbours are listed, so longer bonds may be left out.", "The remaining notes are on the crystal's structure and ground state.", "r²SCAN puts Cu's and Ag's filled d levels too high, so such a compound's gap is typically 0.8 to 1.5 eV too narrow, and can close."], "caution": "Some of these results are doubtful; see the notes after them.", "structure": {"cell": {"a": 5.119, "b": 10.447, "c": 8.871, "beta": 124.08}, "sites": [["Ag", "4e", 0.1705, 0.1058, 0.4843], ["Zn", "4e", 0.3429, 0.6579, 0.5262], ["P", "4e", 0.3853, 0.1059, 0.2066], ["O", "4e", 0.0709, 0.1221, 0.1905], ["O", "4e", 0.3509, 0.671, 0.1155], ["O", "4e", 0.351, 0.1645, 0.0377], ["O", "4e", 0.4771, 0.5371, 0.7237]], "relaxed_in": "r²SCAN", "starting_structure": "a measured one from the Crystallography Open Database"}, "values": {"host_band_gap_eV": 3.59, "stable_charges": [1, -1], "transition_levels": [{"charges": "+1/-1", "above_valence_band_eV": 2.9, "below_conduction_band_eV": 0.7}]}, "ground_state": {"method": "r²SCAN", "program": "our DFT code", "energy_above_hull_meV_per_atom": 0, "magnetic_order": "none"}, "notes_on_the_results": {"notes": ["VASP then ran HSE06 on three of the defect's structures and on the perfect cell, with the atoms held. Those are the states that were stable in r²SCAN or might become so, and the hybrid hasn't tested any other charge. The valence-band top is the perfect cell's highest level, moved by r²SCAN's step from its k-point to the true top, and the gap of 3.6 eV is HSE06's by our DFT code.", "As the Fermi level rises through the gap, the defect's charge goes from +1 to −1. (+1/−1) lies 2.90 eV above the valence-band top and 0.70 eV below the conduction-band bottom. It takes more than one electron at once (negative U), and there the charge 0 lies 0.43 eV higher.", "Counting from the valence-band top, the study from r²SCAN's energies, in the same gap, has (+1/−1) at 2.68 eV.", "At a charge of +1, it has 1 O at 1.03 Å. At a charge of −1, it has 2 Ag at 1.76 Å.", "HSE06 often makes so wide a gap too narrow, by a few tenths of an eV or, in the widest, by over 2 eV, so levels may lie further from one edge or both than is given, and one just inside the true gap may be missed.", "The remaining notes are on the crystal's structure and ground state.", "An estimate puts this formula's other structure higher. It rests on a stored DFT result in our DFT code's r²SCAN+rVV10, shifted by a fit to the scale of our DFT code's r²SCAN. Only the shift depends on a structure that a learned potential relaxed."]}, "run_times": {"this_property": ["Our DFT code, r²SCAN single point (28 atoms, 36 k-points): 16 s on 4 vCPUs (Intel Xeon Platinum 8488C).", "Our DFT code, HSE06 single point with band energies (28 atoms, 45 k-points, bands at 3 k-points): 7.2 min on 16 vCPUs (Intel Xeon).", "Our DFT code, r²SCAN single point with band energies (28 atoms, 72 k-points, bands at 4 k-points): 6 s on 16 vCPUs (AMD EPYC).", "Our DFT code, r²SCAN DFPT Γ-point phonons, permittivity and Born charges with their ground state (28 atoms, 54 k-points, further k-points of its own for the field's response): 3.5 min on 16 vCPUs (AMD EPYC).", "pydefect, finite-size charge corrections, 14 runs: 2 to 4 s each on 4 vCPUs (Intel Xeon), summing to 35 s.", "Its runs, timed or not, include those on the perfect crystal, and the semilocal search for the defect's structures."]}}